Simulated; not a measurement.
{"formula": "V3OF11", "space_group": "P2_1", "property": "orbital make-up of the electronic states", "method": {"name": "r²SCAN+U+rVV10 (U = 1 eV on V), with Löwdin's projections of the states", "program": "our DFT code", "known_error": "In our tests on eleven compounds of Cr to Ni, VASP's U, which acts on other orbitals than our DFT code's, gave the d states 1 to 9 points more of the valence edge, in one made the lowest empty state another band's, and moved the d states' centre up by up to 0.4 eV and the anion's p down by up to 0.6 in the five where those were compared, while another choice of orbitals often changes a share by 10 to 60% of itself."}, "notes": ["Our DFT code projects the states on free atoms' orbitals, made orthogonal by Löwdin's method, and our own script averages over energy, so counts and shares are approximate.", "A shell's centre is the mean energy of the middle 80% of its filled states, over all its element's atoms, and its marks are the means around their 10% and 90% points. Its count includes its share of the bonds, so a formally empty shell has one too.", "What a shell has below the lowest energy that is counted, as in the 2s bands of N, O and F, is left out, so its count can be short.", "Energies are from the valence-band top, and states are counted down to −12 eV. A shell may have gaps between its marks, so its centre is a mean and needn't be a level. Weight in a distant band can pull a mark far out, and the centre too.", "The U lowers the filled states of the shell that it acts on and raises the empty ones, so these figures depend on its size.", "The shares of the highest filled and the lowest empty state are means over any states that are degenerate with them. Those within 0.3 eV can differ, since a flatter band nearby can outweigh that state.", "The rest of the states lies in shells that aren't named, such as most elements' outer s, or in no orbital, as between the atoms. Most metals' empty p shells aren't projected on, so their neighbours' counts and shares take in part of that weight.", "The remaining notes are on the crystal's structure and ground state.", "In our tests on five chlorides and bromides, the gap in r²SCAN with a U was up to 1.5 eV too narrow. We have tested no fluoride, whose gap may be several eV too narrow.", "r²SCAN+U+rVV10 can choose the wrong magnetic order, or give one to a crystal that really has none.", "A U can give moments to a compound with one d electron that really has none, as it does the metal SrVO₃, and VO₂, whose ions really pair."], "caution": "The crystal's structure or ground state is in some doubt; see the notes after the results.", "values": {"filled_shells": {"V 3d": {"electrons_per_atom": 2.7, "centre_eV": -4.22, "lower_mark_eV": -6.1, "upper_mark_eV": -0.3}, "O 2p": {"electrons_per_atom": 4.5, "centre_eV": -3.45, "lower_mark_eV": -5.5, "upper_mark_eV": -1.9}, "F 2p": {"electrons_per_atom": 5.5, "centre_eV": -3.9, "lower_mark_eV": -5.8, "upper_mark_eV": -2.6}}, "shares_within_0.3_eV_of_the_valence_band_top_percent": {"V 3d": 74, "F 2p": 22, "O 2p": 2, "the rest": 2}, "shares_within_0.3_eV_of_the_conduction_band_bottom_percent": {"V 3d": 76, "F 2p": 21, "O 2p": 1, "the rest": 2}, "shares_of_the_highest_filled_state_percent": {"V 3d": 72, "F 2p": 23, "O 2p": 3, "the rest": 2}, "shares_of_the_lowest_empty_state_percent": {"V 3d": 78, "F 2p": 20, "O 2p": 1, "the rest": 1}, "other_spins_edge_below_the_valence_band_top_eV": 0.26, "other_spins_edge_above_the_conduction_band_bottom_eV": 0.09, "top_and_bottom_have_opposite_spins": false}, "structure": {"cell": {"a": 5.346, "b": 4.954, "c": 13.866, "beta": 98.47}, "sites": [["V", "2a", 0.1084, 0, 0.1646], ["V", "2a", 0.2501, 0.4839, 0.5], ["V", "2a", 0.3622, 0.0139, 0.8291], ["O", "2a", 0.1055, 0.181, 0.7995], ["F", "2a", 0.0593, 0.8544, 0.0502], ["F", "2a", 0.0664, 0.7935, 0.5345], ["F", "2a", 0.1064, 0.0953, 0.2846], ["F", "2a", 0.2287, 0.5997, 0.3816], ["F", "2a", 0.2136, 0.6946, 0.8685], ["F", "2a", 0.2791, 0.2953, 0.1311], ["F", "2a", 0.2706, 0.3563, 0.617], ["F", "2a", 0.4015, 0.8565, 0.7203], ["F", "2a", 0.4153, 0.7967, 0.2002], ["F", "2a", 0.4363, 0.1727, 0.4654], ["F", "2a", 0.446, 0.0987, 0.9507]], "relaxed_in": "r²SCAN+U+rVV10 (U = 1 eV on V)", "starting_structure": "a calculated one from the Materials Project"}, "ground_state": {"method": "r²SCAN+U+rVV10", "program": "our DFT code", "energy_above_hull_meV_per_atom": 13, "magnetic_order": "ferrimagnetic", "kind_of_order_is_decided_in_this_method": false}, "notes_on_the_results": {"notes": ["The remaining notes are on the crystal's structure and ground state.", "Another structure of this formula, one from the Materials Project in space group Pc, lies 7 meV per atom below the crystal.", "The magnetic order is undecided, since the lowest states are too close to rank with confidence.", "The electrons with a U may settle in several states, and this is the lowest that a search found in this cell."]}, "run_times": {"this_property": ["Our DFT code, r²SCAN+U+rVV10 single point with density of states (30 atoms, 75 k-points, 484-point k-mesh for the density of states, spin-polarised): 6.1 min on 16 vCPUs (Intel Xeon)."]}}